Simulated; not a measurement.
{"formula": "C10H8CoN8O2", "space_group": "P-1", "property": "relaxed structure and formation energy", "method": {"name": "r²SCAN+rVV10", "program": "dft", "known_error": "On molecular and organic crystals with hydrogen in our tests, none with a Hubbard U, it put 14 formation energies 0.1 eV per atom below their measured enthalpies, and made volumes 5% too small, on average. Its competing phases and elements may have used one too. Put on one zero, their energies agreed within 0.13 meV per atom in nine of ten, but about one magnetic run in fifty ended in another state."}, "notes": ["The hull is built from a list of measured and predicted phases of these elements, in the same method. Most of those were relaxed by a learned potential and then loosely by DFT, which in a few left the potential's cell as it was.", "In our tests the cohesive energies of 22 transition metals missed by 0.4 eV per atom on average, and a compound carries its elements' errors in proportion.", "The formation energy leaves out zero-point energy, which matters with so much hydrogen.", "An organic compound can lie far above the hull and still keep, since its bonds change only over high barriers.", "The groups are judged by their atoms' distances, and leave out bonds to metals.", "A label such as Co1 counts that element's sites, in the structure's order.", "The formation energy is relative to ferromagnetic fcc Co (lower in r²SCAN+rVV10 than its usual form), graphite, O₂ molecules, N₂ molecules and H₂ molecules.", "Our list of phases has no other structure of this formula, so none was compared.", "Its gap is called direct or indirect in the zone of the magnetic cell, which is twice as large as the crystal's primitive cell and folds its bands.", "Without a U, the gap in r²SCAN+rVV10 of a compound with moments on an open d shell can be several times too narrow.", "r²SCAN+rVV10 can choose the wrong magnetic order, or give one to a crystal that really has none."], "caution": "Some of these results are doubtful; see the notes after them.", "structure": {"cell": {"a": 7.191, "b": 8.929, "c": 10.458, "alpha": 71.32, "beta": 72.94, "gamma": 69.03}, "sites": [["Co", "1a", 0, 0, 0], ["Co", "1g", 0, 0.5, 0.5], ["C", "2i", 0.0165, 0.3342, 0.8168], ["C", "2i", 0.0623, 0.9484, 0.7109], ["C", "2i", 0.1022, 0.7836, 0.5703], ["C", "2i", 0.1094, 0.3, 0.0162], ["C", "2i", 0.3898, 0.1629, 0.3595], ["C", "2i", 0.4058, 0.67, 0.8654], ["C", "2i", 0.482, 0.9295, 0.2476], ["C", "2i", 0.486, 0.0929, 0.2491], ["C", "2i", 0.4977, 0.4002, 0.2452], ["C", "2i", 0.4964, 0.4385, 0.7492], ["O", "2i", 0.3101, 0.371, 0.4676], ["O", "2i", 0.3132, 0.8861, 0.9691], ["N", "2i", 0.0003, 1.0079, 0.8054], ["N", "2i", 0.0122, 0.6006, 0.2942], ["N", "2i", 0.045, 0.2452, 0.9394], ["N", "2i", 0.076, 0.688, 0.5285], ["N", "2i", 0.1464, 0.8947, 0.6008], ["N", "2i", 0.166, 0.3392, 0.0908], ["N", "2i", 0.3961, 0.3123, 0.3587], ["N", "2i", 0.4089, 0.8213, 0.8635], ["H", "2i", 0.3056, 0.1009, 0.4525], ["H", "2i", 0.3204, 0.6084, 0.958], ["H", "2i", 0.3492, 0.6404, 0.2774], ["H", "2i", 0.368, 0.1596, 0.7476], ["H", "2i", 0.3735, 0.8862, 0.3366], ["H", "2i", 0.4202, 0.379, 0.8486], ["H", "2i", 0.417, 0.4555, 0.6684], ["H", "2i", 0.441, 0.9362, 0.1528]], "relaxed_in": "r²SCAN+rVV10", "before_relaxation": {"source": "a measured one from the Crystallography Open Database", "space_group": "P-1", "cell": {"a": 7.496, "b": 9.036, "c": 10.478, "alpha": 72.57, "beta": 72.56, "gamma": 68.81}, "sites": [["Co", "1a", 0, 0, 0], ["Co", "1g", 0, 0.5, 0.5], ["C", "2i", 0.0113, 0.3304, 0.8161], ["C", "2i", 0.0769, 0.9447, 0.7041], ["C", "2i", 0.1099, 0.7825, 0.5637], ["C", "2i", 0.115, 0.2967, 0.0074], ["C", "2i", 0.3874, 0.164, 0.3514], ["C", "2i", 0.4064, 0.675, 0.862], ["C", "2i", 0.4836, 0.9336, 0.2336], ["C", "2i", 0.4861, 0.0939, 0.2408], ["C", "2i", 0.4949, 0.3945, 0.2484], ["C", "2i", 0.4993, 0.4473, 0.7395], ["O", "2i", 0.3004, 0.3669, 0.4688], ["O", "2i", 0.3066, 0.8858, 0.9747], ["N", "2i", 0.0138, 0.9996, 0.8003], ["N", "2i", 0.0176, 0.6011, 0.291], ["N", "2i", 0.0398, 0.2405, 0.9377], ["N", "2i", 0.0761, 0.6871, 0.5311], ["N", "2i", 0.1627, 0.8918, 0.5906], ["N", "2i", 0.1805, 0.3371, 0.0735], ["N", "2i", 0.3906, 0.3092, 0.357], ["N", "2i", 0.4072, 0.8228, 0.8664], ["H", "2i", 0.316, 0.112, 0.42], ["H", "2i", 0.342, 0.619, 0.936], ["H", "2i", 0.37, 0.617, 0.28], ["H", "2i", 0.384, 0.145, 0.775], ["H", "2i", 0.4, 0.897, 0.303], ["H", "2i", 0.434, 0.406, 0.822], ["H", "2i", 0.444, 0.464, 0.662], ["H", "2i", 0.448, 0.937, 0.153]]}}, "values": {"formation_energy_eV_per_atom": 0.043, "energy_above_hull_meV_per_atom": 370, "cohesive_energy_eV_per_atom": 4.95, "band_gap_eV": 1.39, "gap_is_direct": false, "least_direct_gap_eV": 1.44, "density_g_per_cm3": 1.89, "volume_Å3_per_atom": 10.03, "magnetic_order": "antiferromagnetic", "kind_of_order_is_decided_in_this_method": true, "net_moment_μB_per_formula_unit": 0.0, "covalent_groups_of_non_metals_per_formula_unit": {"C2N3": 2, "C6H8N2O2": 1}, "dimensions_of_bonding": 3, "is_polar": false, "nearest_neighbours_Å": {"C–H": 1.08, "C–N": 1.16, "O–N": 1.3, "Co–N": 2.01}, "neighbours": {"Co1": "4 N (2 at 2.01 and 2 at 2.19 Å) and 2 O at 2.09 Å [CoN₄O₂ octahedron]", "Co2": "4 N (2 at 2.04 and 2 at 2.07 Å) and 2 O at 2.09 Å [CoN₄O₂ octahedron, angles 86 to 94°]", "C1 and C4": "2 N (1 at 1.16 to 1.17 and 1 at 1.30 to 1.32 Å) (173 to 176° apart)", "C2 and C3": "2 N at 1.17 to 1.29 Å (172 to 173° apart)", "C5 and C6": "1 H at 1.08 Å, 1 N at 1.35 Å and 1 C at 1.37 to 1.38 Å (N–C–C 122°)", "C7 and C10": "3 H at 1.09 to 1.10 Å and 1 C at 1.48 Å", "C8 and C9": "1 N at 1.36 to 1.37 Å and 2 C at 1.37 to 1.48 Å", "O1 and O2": "1 N at 1.30 to 1.31 Å and 1 Co at 2.09 Å (N–O–Co 120 to 121°)", "N1, N2 and N4": "1 C at 1.16 to 1.17 Å and 1 Co at 2.01 to 2.07 Å (C–N–Co 150 to 168°)", "N3": "2 C at 1.30 and 1.32 Å (120° apart) and 1 Co at 2.19 Å", "N5": "2 C at 1.29 Å (125° apart)", "N6": "1 C at 1.17 Å", "N7 and N8": "1 O at 1.30 to 1.31 Å and 2 C at 1.35 to 1.37 Å", "H1, H2, H3, H4, H5, H6, H7 and H8": "1 C at 1.08 to 1.10 Å"}, "lowest_mixture_of_other_formulas": [{"formula": "C3H6N6", "space_group": "P2_1/c", "share_of_atoms": 0.517, "formation_energy_eV_per_atom": -0.23}, {"formula": "C", "share_of_atoms": 0.23}, {"formula": "NH4CH2O2N", "space_group": "Ibam", "share_of_atoms": 0.126, "formation_energy_eV_per_atom": -0.731, "structure_is_from": "the Materials Project"}, {"formula": "Co3O4", "space_group": "Fd-3m", "share_of_atoms": 0.081, "formation_energy_eV_per_atom": -1.409, "structure_is_from": "the Materials Project"}, {"formula": "N2", "space_group": "P4_2/mnm", "share_of_atoms": 0.046, "formation_energy_eV_per_atom": -0.047, "structure_is_from": "the Materials Project"}], "energy_above_that_mixture_meV_per_atom": 370}, "measured": ["Measured at an unlisted temperature: a = 7.496 Å, b = 9.036 Å, c = 10.478 Å, α = 72.57°, β = 72.56° and γ = 68.81° (Inorganic Chemistry, 2005; COD 4308958). The relaxed volume is 5.7% smaller. In the measured cell, the relaxed fractional coordinates put every atom but H within 0.19 Å of its measured place, and every H within 0.36 Å. A measured place of H is often rough, above all where it was found with X-rays, which hardly see H and put it too near the atom that it is bonded to."], "notes_on_the_results": {"notes": ["DFT reaches this structure both by itself and after a learned potential has taken the relaxation's first steps. No distortion of lower symmetry was looked for, except any that an order of spins or orbitals brings, so the crystal may be unstable against one.", "Its volume ends 6% smaller than in the measured structure from which it began."]}, "run_times": {"relaxation_and_ground_state": ["The learned potential PET-OMat, first guess at the structure, which DFT may not use (58 atoms): 18 s on 4 vCPUs (Intel Xeon).", "r²SCAN+rVV10 single point, 22 runs: from 10 s (58 atoms, 12 k-points, light settings) to 89 s (116 atoms, 40 k-points, spin-polarised) on 16 vCPUs, summing to 13 min.", "r²SCAN+rVV10 relaxation, 3 runs (58 atoms, spin-polarised): from 29 s (18 k-points, 2 steps) to 80 s (18 k-points, 11 steps) on 16 vCPUs (AMD EPYC), summing to 3.0 min.", "r²SCAN+rVV10 single point with band energies, 2 runs (116 atoms, 40 k-points, spin-polarised): 3.6 min (bands at 77 k-points) and 4.1 min (bands at 67 k-points) on 16 vCPUs (AMD EPYC).", "Together these used 6.3 vCPU-hours."]}}